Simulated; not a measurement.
{"formula": "C6H8AgBF4N4", "space_group": "P-1", "property": "electric field gradients and quadrupole couplings", "method": {"name": "r²SCAN+rVV10", "program": "dft", "known_error": "In our tests on 74 crystals, 83 quadrupole couplings of various elements lay typically 10% from the measured ones, and within 25% four times in five, though small ones can be far off."}, "notes": ["The gradients are for atoms at rest. Vzz is the tensor's principal value of largest size. A coupling is the size of eQVzz/h, for the isotope's tabulated quadrupole moment Q (Stone, IAEA, INDC(NDS)-0833, 2021). A site's number counts its element's sites in the structure's order.", "Our tests had no ²H, and no ¹⁴N in a molecule. Where water or a CH₃, NH₃ or NH₄ group turns, a measured coupling is an average, and can be far smaller.", "The remaining notes are on the crystal's structure and ground state.", "r²SCAN+rVV10 puts Cu's and Ag's filled d levels too high, so such a compound's gap is typically 0.6 to 1.1 eV too narrow, and can close."], "caution": "Some of these results are doubtful; see the notes after them.", "structure": {"cell": {"a": 5.125, "b": 7.8, "c": 12.433, "alpha": 77.89, "beta": 88.11, "gamma": 89.76}, "sites": [["Ag", "1a", 0, 0, 0], ["Ag", "1g", 0, 0.5, 0.5], ["B", "2i", 0.0717, 0.1079, 0.6989], ["C", "2i", 0.3075, 0.3086, 0.0311], ["C", "2i", 0.3376, 0.3271, 0.9181], ["C", "2i", 0.3453, 0.3447, 0.3296], ["C", "2i", 0.4957, 0.531, 0.6378], ["C", "2i", 0.4614, 0.185, 0.3706], ["C", "2i", 0.4745, 0.7868, 0.9256], ["N", "2i", 0.2959, 0.6094, 0.5809], ["N", "2i", 0.3263, 0.782, 0.5766], ["N", "2i", 0.3212, 0.8241, 0.0067], ["N", "2i", 0.4385, 0.7532, 0.1008], ["H", "2i", 0.1489, 0.3562, 0.0756], ["H", "2i", 0.2191, 0.3889, 0.8509], ["H", "2i", 0.1705, 0.3668, 0.283], ["H", "2i", 0.1921, 0.8678, 0.5388], ["H", "2i", 0.4117, 0.0536, 0.3643], ["H", "2i", 0.3572, 0.7691, 0.1736], ["H", "2i", 0.4217, 0.8325, 0.8413], ["H", "2i", 0.5139, 0.3904, 0.6517], ["F", "2i", 0.0456, 0.1009, 0.587], ["F", "2i", 0.0209, 0.0471, 0.2342], ["F", "2i", 0.075, 0.7491, 0.2788], ["F", "2i", 0.3346, 0.133, 0.7177]], "relaxed_in": "r²SCAN+rVV10", "starting_structure": "a measured one from the Crystallography Open Database"}, "values": {"sites": {"Ag1": {"Vzz_1e21_V_per_m2": -23.5, "asymmetry": 0.44}, "Ag2": {"Vzz_1e21_V_per_m2": -23.6, "asymmetry": 0.23}, "B": {"Vzz_1e21_V_per_m2": -0.193, "asymmetry": 0.79, "Vzz_axis": "at 22° to its shortest bond (to F)", "isotope": "11B", "quadrupole_coupling_size_MHz": 0.19, "highest_NQR_line_MHz": 0.104}, "C1": {"Vzz_1e21_V_per_m2": 1.48, "asymmetry": 0.27}, "C2": {"Vzz_1e21_V_per_m2": -2.52, "asymmetry": 0.21}, "C3": {"Vzz_1e21_V_per_m2": 1.49, "asymmetry": 0.29}, "C4": {"Vzz_1e21_V_per_m2": -2.37, "asymmetry": 0.67}, "C5": {"Vzz_1e21_V_per_m2": -2.71, "asymmetry": 0.24}, "C6": {"Vzz_1e21_V_per_m2": -2.33, "asymmetry": 0.65}, "N1": {"Vzz_1e21_V_per_m2": 7.39, "asymmetry": 0.49, "isotope": "14N", "quadrupole_coupling_size_MHz": 3.65, "highest_NQR_line_MHz": 3.18}, "N2": {"Vzz_1e21_V_per_m2": -6.04, "asymmetry": 0.97, "isotope": "14N", "quadrupole_coupling_size_MHz": 2.98, "highest_NQR_line_MHz": 2.96}, "N3": {"Vzz_1e21_V_per_m2": 7.32, "asymmetry": 0.58, "isotope": "14N", "quadrupole_coupling_size_MHz": 3.62, "highest_NQR_line_MHz": 3.24}, "N4": {"Vzz_1e21_V_per_m2": -6.08, "asymmetry": 0.95, "isotope": "14N", "quadrupole_coupling_size_MHz": 3.01, "highest_NQR_line_MHz": 2.97}, "H1": {"Vzz_1e21_V_per_m2": 3.06, "asymmetry": 0.06, "isotope": "2H", "quadrupole_coupling_size_MHz": 0.211, "highest_NQR_line_MHz": 0.162}, "H2": {"Vzz_1e21_V_per_m2": 2.94, "asymmetry": 0.08, "isotope": "2H", "quadrupole_coupling_size_MHz": 0.203, "highest_NQR_line_MHz": 0.156}, "H3": {"Vzz_1e21_V_per_m2": 3.05, "asymmetry": 0.05, "isotope": "2H", "quadrupole_coupling_size_MHz": 0.211, "highest_NQR_line_MHz": 0.161}, "H4": {"Vzz_1e21_V_per_m2": 3.35, "asymmetry": 0.16, "isotope": "2H", "quadrupole_coupling_size_MHz": 0.232, "highest_NQR_line_MHz": 0.183}, "H5": {"Vzz_1e21_V_per_m2": 2.92, "asymmetry": 0.07, "isotope": "2H", "quadrupole_coupling_size_MHz": 0.202, "highest_NQR_line_MHz": 0.155}, "H6": {"Vzz_1e21_V_per_m2": 3.26, "asymmetry": 0.18, "isotope": "2H", "quadrupole_coupling_size_MHz": 0.225, "highest_NQR_line_MHz": 0.179}, "H7": {"Vzz_1e21_V_per_m2": 2.91, "asymmetry": 0.07, "isotope": "2H", "quadrupole_coupling_size_MHz": 0.201, "highest_NQR_line_MHz": 0.155}, "H8": {"Vzz_1e21_V_per_m2": 2.86, "asymmetry": 0.07, "isotope": "2H", "quadrupole_coupling_size_MHz": 0.198, "highest_NQR_line_MHz": 0.152}, "F1": {"Vzz_1e21_V_per_m2": 14.4, "asymmetry": 0.05}, "F2": {"Vzz_1e21_V_per_m2": 14.1, "asymmetry": 0.04}, "F3": {"Vzz_1e21_V_per_m2": 14.0, "asymmetry": 0.09}, "F4": {"Vzz_1e21_V_per_m2": 14.4, "asymmetry": 0.01}}}, "ground_state": {"method": "r²SCAN+rVV10", "program": "dft", "energy_above_hull_meV_per_atom": 230, "magnetic_order": "none"}, "notes_on_the_results": {"notes": ["By Löwdin's projections, B's p orbital along the axis of Vzz holds 0.52 electrons, and the two across it 0.51 each on average. These counts move charge from anions to cations, so they compare only between sites with like neighbours, and to about 0.03 electron. In our tests an imbalance of under 0.2 electron followed the gradient poorly.", "Where the asymmetry is near 1, Vzz's sign and axis say little.", "The remaining notes are on the crystal's structure and ground state.", "Its volume ends 11% smaller than in the measured structure from which it began. The calculation leaves out thermal and zero-point expansion."]}, "run_times": {"this_property": ["r²SCAN+rVV10 single point with electric field gradients (48 atoms, 96 k-points): 32 s on 16 vCPUs (Intel Xeon).", "r²SCAN+rVV10 single point (48 atoms, 96 k-points): 51 s on 16 vCPUs (Intel Xeon).", "Together these used 22 vCPU-minutes."]}}